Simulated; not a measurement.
{"formula": "La3IrO7", "space_group": "Cmcm", "property": "a calculation that gave no result", "of": {"calculation": "the electrons' response", "settings": {"functional": "hse06"}}, "method": {"name": "the electrons' response in HSE06, for the crystal as relaxed in r²SCAN", "program": "dft"}, "notes": ["The remaining notes are on the crystal's structure and ground state.", "The ground state's band edges weren't searched for again with spin–orbit coupling, so its gap with that may be too wide. The ground state's two gaps alone don't show whether spin–orbit coupling has inverted the bands.", "The magnetic orders were compared without spin–orbit coupling, which is strong on Ir, and can change which is lowest.", "r²SCAN can choose the wrong magnetic order, or give one to a crystal that really has none."], "caution": "The crystal's structure or ground state is in some doubt; see the notes after the results.", "structure": {"cell": {"a": 11.264, "b": 7.446, "c": 7.608}, "sites": [["La", "4a", 0, 0, 0], ["La", "8g", 0.2208, 0.3156, 0.25], ["Ir", "4b", 0, 0.5, 0], ["O", "4c", 0, 0.4112, 0.25], ["O", "8g", 0.1299, 0.031, 0.25], ["O", "16h", 0.1249, 0.3199, 0.542]], "relaxed_in": "r²SCAN", "starting_structure": "a calculated one from the Materials Project"}, "ground_state": {"method": "r²SCAN", "program": "dft", "energy_above_hull_meV_per_atom": 0, "magnetic_order": "antiferromagnetic"}, "notes_on_the_results": {"notes": ["It was stopped before it finished.", "The remaining notes are on the crystal's structure and ground state.", "Without a U, the gap in r²SCAN of a compound with moments on an open d shell can be several times too narrow.", "By the formula's charges, its Ir has four 5d electrons, and in an octahedron spin–orbit coupling usually leaves such an ion with no moment (J = 0). So the real crystal may well have no moments on Ir, and no order of them. In our tests K₂OsBr₆ and Ba₂YIrO₆ kept their moments even with the coupling, though both are really non-magnetic (Warzanowski et al., doi:10.1103/PhysRevB.108.125120, 2023; and Hammerath et al., arXiv:1707.06027, 2017)."]}, "run_times": {"this_calculation": ["HSE06 single point (44 atoms, 18 k-points, spin-polarised): 21 min on 16 vCPUs (AMD EPYC).", "HSE06 DFPT permittivity and Born charges with their ground state, unfinished (44 atoms, 18 k-points, spin-polarised): 10 h on 32 vCPUs (AMD EPYC).", "Together these used 326 vCPU-hours."]}}